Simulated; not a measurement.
{"formula": "Na2LiFeN2", "space_group": "Ibam", "property": "band gap", "method": {"name": "HSE06, without phonons or spin–orbit coupling", "program": "dft", "known_error": "In our tests HSE06 left no gap in two magnets that are measured to have one of about 1 eV or more."}, "notes": ["The calculation keeps the crystal's symmetry, so it could miss a gap that needs orbitals or charges to order, or atoms to pair.", "The remaining notes are on the crystal's structure and ground state.", "Without a U, r²SCAN+rVV10 may turn an insulating nitride with moments into a metal: in our tests HSE06 opened a gap of over 0.3 eV in 12 of 40 such metals.", "r²SCAN+rVV10 can give a metal moments that are too large, or that the real one lacks, and can choose the wrong order."], "values": {"band_gap_eV": 0.0}, "structure": {"cell": {"a": 4.887, "b": 16.429, "c": 4.708}, "sites": [["Na", "8j", 0.2557, 0.3577, 0], ["Li", "4a", 0, 0, 0.25], ["Fe", "4b", 0.5, 0, 0.25], ["N", "8j", 0.2255, 0.5579, 0]], "relaxed_in": "r²SCAN+rVV10", "starting_structure": "a calculated one from the Alexandria database"}, "ground_state": {"method": "r²SCAN+rVV10", "program": "dft", "energy_above_hull_meV_per_atom": 53, "band_gap_eV": 0.0, "magnetic_order": "antiferromagnetic"}, "run_times": {"this_property": ["HSE06 single point with band energies (24 atoms, 36 k-points, bands at 10 k-points, spin-polarised): 37 s on 16 vCPUs (AMD EPYC).", "HSE06 single point with band energies (24 atoms, 36 k-points, bands at 10 k-points, spin-polarised): 63 s on 32 vCPUs (Intel Xeon).", "PBEsol+U single point, 2 runs (24 atoms, 9 k-points, spin-polarised): 11 to 13 s each on 4 vCPUs (Intel Xeon).", "PBEsol+U search for the lowest filling of the orbitals (24 atoms, 9 k-points, spin-polarised, light settings): 47 s on 4 vCPUs (Intel Xeon).", "Together these used 48 vCPU-minutes."]}}